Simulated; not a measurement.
{"formula": "Tl3Tm3PaS8", "space_group": "R-3m", "property": "effective masses", "method": {"name": "r²SCAN+rVV10 without spin–orbit coupling or phonons, as the bare bands' conductivity masses, averaged over each edge's carriers at 300 K", "program": "Our DFT code and BoltzTraP2 26.3.1", "known_error": "We have no test on magnets or on bands as narrow as its holes', whose masses depend strongly on the functional, and whose real carriers often hop as small polarons."}, "notes": ["A carrier's mass is the harmonic mean over directions.", "The distance to the next band is the least at one k-point, among the states within 0.1 eV of the edge.", "The masses are averaged over magnetic domains.", "Real 4f levels, which are left out, can lie within the gap, and then take the place of a band edge.", "The moments are held in their order, which a real crystal may have lost at 300 K. Another order, even of nearly the same energy, can halve or double a heavy mass.", "Values are capped at 50 mₑ. A heavier mass is only rough, and the interpolation's noise can make it far too light.", "In reality an actinide's 5f bands are much changed by spin–orbit coupling and by correlation, which are left out, so the figures for any edge that is made of them are only a rough guide.", "The remaining notes are on the crystal's structure and ground state.", "Few compounds of Pa have been made, so a missing competing phase is likelier than usual.", "Tm is calculated as trivalent, with its 4f electrons held in the core, so their moment and levels are left out. Its PAW file is pslibrary's, regenerated with an added f projector that was set by agreement with VASP.", "Tm's empty 4f level may really lie below the conduction band, and narrow the gap.", "A partly filled 5f shell has several states in r²SCAN, and a calculation can end in one that is up to 0.1 eV per atom above the lowest, with another gap and another ranking of the magnetic orders.", "r²SCAN puts the filled 5f levels of protactinium too high and the empty ones too low, so the real gap may be much wider than r²SCAN's.", "With spin–orbit coupling a gap in r²SCAN+rVV10 is usually too narrow, so it needn't be nearer the real one than the gap without.", "The ground state's values with spin–orbit coupling are our DFT code's without it, plus the changes that VASP finds in r²SCAN, since our DFT code can't add it with our PAW files that hold 4f electrons in the core.", "r²SCAN+rVV10 can choose the wrong magnetic order, or give one to a crystal that really has none."], "caution": "Some of these results are doubtful; see the notes after them.", "values": {"electron_mass_mₑ": 1.7, "electron_masses_by_direction_mₑ": {"in the ab plane": 1.9, "along c": 1.4}, "electron_density_of_states_mass_mₑ": 2.6, "effective_density_of_conduction_states_at_300_K_per_cm3": 1e+20, "distance_to_the_next_conduction_band_of_its_spin_eV": 0.01, "hole_mass_mₑ": 35, "hole_masses_by_direction_mₑ": {"in the ab plane": "over 50", "along c": 20}, "hole_density_of_states_mass_mₑ": 13, "effective_density_of_valence_states_at_300_K_per_cm3": 1.1e+21, "distance_to_the_next_valence_band_of_its_spin_eV": 1.23}, "structure": {"cell": {"a": 7.892, "c": 22.426}, "sites": [["Tl", "9d", 0.5, 0, 0.5], ["Tm", "9e", 0.5, 0, 0], ["Pa", "3a", 0, 0, 0], ["S", "6c", 0, 0, 0.2685], ["S", "18h", 0.1683, 0.8317, 0.0656]], "relaxed_in": "r²SCAN+rVV10", "starting_structure": "a calculated one from the Alexandria database"}, "ground_state": {"method": "r²SCAN+rVV10", "program": "our DFT code", "energy_above_hull_meV_per_atom": 33, "magnetic_order_without_4f_moments": "antiferromagnetic", "kind_of_order_is_decided_in_this_method": false}, "notes_on_the_results": {"notes": ["Holes: 54 mₑ in the ab plane and 20.1 along c, with a harmonic mean of 34.5. Their density-of-states mass, with all bands and valleys, is 12.6 mₑ. At the edge's own wavevector, the next band of its spin lies 1.23 eV lower. Among the states within 0.1 eV of the edge, that vertical distance is no smaller.", "Spin–orbit coupling, which is left out, may take much of so narrow a gap or invert it, which would make these masses false.", "The magnetic cell is twice as large as the crystal's primitive cell. That folds the bands, so the next band can be the same one, brought from another wavevector.", "The remaining notes are on the crystal's structure and ground state.", "The ground state's moments on protactinium are the spins alone, without the orbital moments that spin–orbit coupling brings. The real moments on protactinium, and their order, may be quite different, or they may vanish.", "The magnetic order is undecided, since the lowest states are too close to rank with confidence.", "The ground state's band edges weren't searched for again with spin–orbit coupling, so its gap with that may be too wide."]}, "run_times": {"this_property": ["Our DFT code, r²SCAN+rVV10 single point with band energies, 7 runs (30 atoms, 64 k-points, spin-polarised): from 2.0 min (bands at 14 k-points) to 9.8 min (bands at 320 k-points) on 16 vCPUs (Intel Xeon), summing to 37 min.", "BoltzTraP2, band interpolation and Boltzmann transport (30 atoms, 16 bands, 438 irreducible k-points): 12 s on 4 vCPUs (AMD EPYC).", "Together these used 9.9 vCPU-hours."]}}